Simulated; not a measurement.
{"property": "binding of a point defect to a dislocation", "host": "CdTe", "host_structure": "zinc-blende", "dislocation": "30° Shockley partial", "burgers_vector": "1/6⟨112⟩, 2.68 Å long", "line": "⟨110⟩", "glide_plane": "{111}", "core": "Te core", "form": "another bonding, which relaxed from the start 'glide set, with its core atoms paired along the line'", "defect": "Zn in place of Cd", "series": ["Substitutes for Cd, and its vacancy, at the 30° Shockley partial (Te core) in CdTe, by defect", "Zn in place of Cd at the dislocations of CdTe, by dislocation"], "definition": "The defect's energy in the perfect crystal less that at its best place found at the core, each over the same cell without it, so that a positive value means attraction. The defect is defined by the atoms added and removed, and may take any shape. The main value has the Fermi level 57% of the way up each method's own gap, which is about as near to the middle as the clean cores stay neutral in HSE06, and on each side the charge that HSE06 makes stable there, among those found. The cores' own bands keep their filling.", "cell": "A periodic cell of 576 atoms, 18.5 Å long along the line, has two straight dislocations of opposite sign, joined by a ribbon of intrinsic stacking fault. Each lies 22 Å from the nearest other, and the cell was strained to cancel its mean stress, except along the line. The two cores are chemically unlike, and can carry opposite charges, which shifts each one's electrostatic potential. One dislocation takes the defect.", "method": "Plane-wave PAW DFT in our DFT code, at 0 K, with no vibrations or spin–orbit coupling. Every run has a cutoff of 330 eV (the middle of its fade, and below the program's default for many elements), with our DFT code's larger frozen core for Cd and Te, and Gaussian smearing of 0.01 eV. r²SCAN relaxed the structures, at its own lattice. The values in HSE06 and a dielectric-dependent r²SCAN hybrid (13.3% exact exchange, which is 1/ε∞ in r²SCAN) are single points on those. Each supercell's energy follows our DFT code's search for lower electronic states, magnetic ones included. The reference is a perfect supercell of 576 atoms with the same length along the line. Forces are under 0.02 eV/Å, at the k-point (¼, ¼, ¼). Charged cells have Kumagai and Oba's correction, with r²SCAN's static permittivity (a mean of 10.7), and the two cells are aligned by the potential at the atoms farthest from the cores. A charge counts only where our own test finds its carriers bound to the defect, and not spread through the cell or along a core. A carrier that only a hybrid's own relaxation would trap is missed.", "search": "At the core the learned potential PET-MAD made 62 relaxations, from unlike sites and from random leaps. At each charge of the main search another learned potential relaxed 42 starts. DFT relaxed 28 structures: the lowest of those and some sites picked for their strain or bonding, and at other charges its own lowest and some with a bond opened. The perfect crystal was searched likewise, with 4 in DFT.", "known_errors": "This kind of calculation missed its small check against measurements. In Si, r²SCAN binds neutral O 44% and neutral B 90% more strongly than measured, and neutral Au 53% more weakly, though measurements average over sites. A weaker check of sites, mostly against images of nitride alloys, passed with 9 of 10: in eight cases in GaN, AlN and diamond (four from one experiment) r²SCAN puts the solute on the observed side of the core, as its size alone would, and in GaN it picks the dislocation that gathers more Al, but not the one that gathers more Mg. Binding energies in other hosts, and the charge levels, are unchecked. In 15 repeats, a cell with 1.8 times the atoms changed r²SCAN's binding by 0.025 eV (3%) on average, and by up to 0.08 eV (20%) for a charged dopant in GaAs. In 5, a longer line changed it by 0.016 eV (1%) on average. In 29 random cases, two searches from different seeds, one twice as wide and neither with exchanges of atoms, gave main values within 0.05 eV in 25. For a vacancy and an interstitial in SiC they differed by 0.6 and 0.7 eV (19 and 66%). In 6 cases the energy at some charge differed by over 0.1 eV, so the other charges and the levels are less sure. On 67 bindings in 14 semiconductors, r²SCAN in VASP differed by 0.024 eV (2%) on average, and at most by 0.18 eV (43%), for Cu in InP. That leaves out five in which VASP ended in another spin state, and those in which it gave no value. In 58 tests of r²SCAN, PBEsol and RPBE on small cells, these settings gave forces within 0.5% of those at 600 eV with the default cores.", "charge": {"at_the_core": 0, "in_the_perfect_crystal": 0}, "binding_energy_eV": {"r²SCAN": 0.03, "HSE06": 0.03, "dielectric-dependent r²SCAN hybrid": 0.03}, "by_charge": {"+3": {"r²SCAN at the core": "4 Te at 2.62–2.71 Å, 1.0 μB, but not stable while the clean core is neutral, so the core itself may hold these carriers", "r²SCAN in the perfect crystal": "not calculated"}, "+2": {"r²SCAN at the core": "4 Te at 2.63–2.71 Å, 0.0 μB, but not stable while the clean core is neutral, so the core itself may hold these carriers", "r²SCAN in the perfect crystal": "leaves holes in a band"}, "+1": {"r²SCAN at the core": "4 Te at 2.63–2.70 Å, 1.0 μB, but not stable while the clean core is neutral, so the core itself may hold these carriers", "r²SCAN in the perfect crystal": "not calculated"}, "0": {"r²SCAN at the core": "4 Te at 2.58–2.75 Å, 0.0 μB", "r²SCAN in the perfect crystal": "4 Te at 2.68 Å, 0.0 μB", "binding_eV": {"r²SCAN": 0.03, "HSE06": 0.03}}, "−2": {"r²SCAN at the core": "leaves electrons in a band", "r²SCAN in the perfect crystal": "leaves electrons in a band"}}, "charge_levels": {"about": "Transitions between the charges that count, in eV above the perfect crystal's valence edge, so with no shallow, hydrogen-like ones. HSE06 has only the charges that r²SCAN makes stable, or nearly so, in or near its gap, at the core or in the crystal. The core's are given only within the window in which the clean core stays neutral, as judged by the clean array's bands and by opening or forming a bond to trap two carriers, with like trials of one. Here it's narrowed by a deeper trap, which separate runs found by relaxing a guest's charged form without the guest.", "r²SCAN": {"crystal's_gap": 1.17, "in_the_perfect_crystal": "none found", "window": [0.55, 1.12], "at_the_core": "none found", "binding_eV_with_the_Fermi_level_at_the_window's_ends": [0.03, 0.03]}, "HSE06": {"crystal's_gap": 1.52, "in_the_perfect_crystal": "none found", "window": [0.86, 1.46], "at_the_core": "none found", "binding_eV_with_the_Fermi_level_at_the_window's_ends": [0.03, 0.03]}}, "by_place": {"about": "r²SCAN's binding at each unlike place that it relaxed, with the charge 0 there and in the perfect crystal.", "columns": ["x from the core's middle (Å)", "y", "the clean site's volume (% over the crystal's)", "nearest atoms", "binding (eV)"], "rows": [[-4.6, 0.5, -1.1, "4 Te at 2.58–2.75 Å", 0.03], [-2.2, -3.2, -0.9, "4 Te at 2.61–2.71 Å", 0.03], [1.8, -3.2, -1.9, "4 Te at 2.60–2.73 Å", 0.03], [12.6, -10.8, 0.0, "4 Te at 2.68 Å", 0.0, "between the dislocations"], [0.4, 0.4, -3.4, "4 Te at 2.60–2.80 Å", -0.08], [2.5, 4.2, 3.2, "4 Te at 2.67–2.74 Å", -0.13], [0.1, 0.4, -3.2, "4 Te at 2.61–2.86 Å", -0.19]]}, "structures_in_r²SCAN": {"about": "Of the main states. Atoms are given in Å from the guest, with z along the line, and at the core y normal to {111}. The crystal's nearest neighbours are 2.84 Å apart. A Löwdin charge depends on its basis, and suits only a comparison of the two places.", "clean_core": {"period_ang": 9.27, "in_9.27_ang_of_line": {"rings_of_3_4_5_or_7_atoms": {"4": 1}, "atoms_without_their_four_usual_neighbours": {"Te bonded to 3 Cd": 2}}, "shortest_and_longest_bonds_ang": {"Cd–Te": [2.76, 2.94]}, "least_and_greatest_bond_angle_deg": [84, 134]}, "at_the_core": {"ang_from_the_core's_middle": 4.6, "side": "level with its middle", "clean_site's_Voronoi_volume_percent_over_the_crystal's": -1.1, "clean_site's_neighbours": {"Te": 4}, "nearest_atoms": "4 Te at 2.58–2.75 Å", "ang_off_its_site": 0.05, "host_atoms_that_moved_over_0.3_bonds": 0, "Lowdin_charge_e": 1.16, "moment_added_to_the_cell_muB": 0.0, "atoms": ["Zn 0.00 0.00 0.00", "Te 2.43 -0.85 0.20", "Te -1.33 -0.81 -2.20", "Te -1.36 -0.82 2.18", "Te 0.24 2.72 0.35", "Cd 3.78 -0.10 -2.11", "Cd 2.39 -3.60 -0.26", "Cd -1.05 3.80 -1.94", "Cd -1.52 -3.66 2.17", "Cd -0.09 0.12 4.56", "Cd -4.00 0.08 -2.20", "Cd -0.10 0.12 -4.61", "Cd -1.51 -3.64 -2.43", "Cd -4.02 0.08 2.39", "Cd 3.00 3.57 0.58", "Te -0.24 -4.69 -0.15", "Cd -1.06 3.80 2.63"]}, "in_the_perfect_crystal": {"nearest_atoms": "4 Te at 2.68 Å", "ang_off_its_site": 0.0, "host_atoms_that_moved_over_0.3_bonds": 0, "Lowdin_charge_e": 1.17, "moment_added_to_the_cell_muB": 0.0, "relaxation_volume_from_the_cell's_pressure_ang3": -14.7, "atoms": ["Zn 0.00 0.00 0.00", "Te -2.53 -0.89 0.00", "Te 0.00 2.68 0.00", "Te 1.26 -0.89 2.19", "Te 1.26 -0.89 -2.19", "Cd -1.32 3.74 2.29", "Cd 3.97 0.00 -2.29", "Cd -3.97 0.00 -2.29", "Cd -1.32 3.74 -2.29", "Cd -3.97 0.00 2.29", "Cd 1.32 -3.74 2.29", "Cd 1.32 -3.74 -2.29", "Cd 3.97 0.00 2.29", "Cd -2.65 -3.74 0.00", "Cd 2.64 3.74 0.00", "Cd 0.00 0.00 4.59", "Cd 0.00 0.00 -4.59"]}}, "run_times": ["r²SCAN relaxation of the host alone in the dipole's cell, with a search for lower electronic states, in our DFT code (576 atoms): 81 s on one H200.", "a search of a defect's sites and shapes, with the learned potential PET-MAD, 2 runs (576 atoms): 125 to 197 s each on 16 vCPUs (AMD EPYC, Intel Xeon).", "r²SCAN relaxation of the defect in the dipole's cell, with a search for lower electronic states, in our DFT code, 28 runs (576 atoms): 69 to 476 s each on one H100.", "relaxations with a learned potential, and not DFT, 8 runs (576 atoms): 4 to 9 s each on one shared H100.", "r²SCAN relaxation of the host after the guest has left, in the dipole's cell, with a search for lower electronic states, in our DFT code, 8 runs (576 atoms): 82 to 116 s each on one H100.", "HSE06 single point of the defect in the dipole's cell, with a search for lower electronic states, in our DFT code, 5 runs (576 atoms): 163 to 178 s each on one H100.", "HSE06 single point of the host alone in the dipole's cell, with a search for lower electronic states, in our DFT code (576 atoms): 143 s on one H200.", "r²SCAN relaxation of carriers that the clean core traps, in the dipole's cell, with a search for lower electronic states, in our DFT code, 7 runs (576 atoms): 87 to 180 s each on one H100.", "HSE06 single point of carriers that the clean core traps, in the dipole's cell, with a search for lower electronic states, in our DFT code, 3 runs (576 atoms): 159 to 165 s each on one H100.", "dielectric-dependent r²SCAN hybrid single point of the defect in the dipole's cell, with a search for lower electronic states, in our DFT code (576 atoms): 245 s on one H100.", "dielectric-dependent r²SCAN hybrid single point of the host alone in the dipole's cell, with a search for lower electronic states, in our DFT code (576 atoms): 204 s on one H200.", "r²SCAN relaxation of the host alone in the perfect supercell, with a search for lower electronic states, in our DFT code (576 atoms): 61 s on one H100.", "r²SCAN relaxation of the defect in the perfect supercell, with a search for lower electronic states, in our DFT code, 4 runs (576 atoms): 67 to 90 s each on one H100.", "HSE06 single point of the defect in the perfect supercell, with a search for lower electronic states, in our DFT code (576 atoms): 166 s on one H100.", "HSE06 single point of the host alone in the perfect supercell, with a search for lower electronic states, in our DFT code (576 atoms): 135 s on one H200.", "dielectric-dependent r²SCAN hybrid single point of the defect in the perfect supercell, with a search for lower electronic states, in our DFT code (576 atoms): 252 s on one H100.", "dielectric-dependent r²SCAN hybrid single point of the host alone in the perfect supercell, with a search for lower electronic states, in our DFT code (576 atoms): 201 s on one H200."]}